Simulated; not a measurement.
{"formula": "BiInO3", "space_group": "C2/c", "property": "surface energy and band edges", "of": {"face": "(1 1 1)", "termination": "half a plane of O, with Bi at 0.26 Å beneath it as cut"}, "method": {"name": "r²SCAN on a slab, with HSE06 for the band edges that are marked so", "program": "dft", "known_error": "In our tests on ten faces, ionisation energies were on average 0.4 eV off in HSE06 and 0.8 in r²SCAN, and up to 1.1 and 1.7 too low (MgO), and seven faces' affinities 0.3 and 0.4 eV off on average, and up to 0.9 and 1.2; the surface energy is untested."}, "notes": ["The band edges are the crystal's own, and leave out the face's states in the gap.", "The cut leaves half of one plane on each side, and a face that ends in a whole plane can have very different values.", "The cut breaks 5.7 In–O (2.13 to 2.14 Å) and 2.9 Bi–O (2.56 Å) bonds per nm², besides 2.9 Bi–O (2.98 Å) contacts, for the two new faces together.", "The slab is bare and stoichiometric. A learned potential (PET-OMat) chose its cut and starting positions, from which r²SCAN relaxed it, with its middle held. A reconstruction may have been missed.", "The remaining notes are on the crystal's structure and ground state.", "With spin–orbit coupling a gap in r²SCAN is usually too narrow, so it needn't be nearer the real one than the gap without."], "structure": {"cell": {"a": 10.071, "b": 5.975, "c": 10.284, "beta": 108.75}, "sites": [["Bi", "8f", 0.1358, 0.1796, 0.6345], ["In", "4c", 0.25, 0.25, 0], ["In", "4e", 0, 0.2477, 0.25], ["O", "8f", 0.0799, 0.1714, 0.081], ["O", "8f", 0.1489, 0.0361, 0.8307], ["O", "8f", 0.1651, 0.4586, 0.3674]], "relaxed_in": "r²SCAN", "starting_structure": "a calculated one from the Alexandria database", "slab": {"atoms": 100, "thickness_A": 21.0, "surface_cell": {"a": 5.85, "b": 11.89, "gamma": 91.0}}}, "values": {"surface_energy_J_per_m2": 0.75, "ionisation_energy_eV": 5.98, "electron_affinity_eV": 2.54, "ionisation_energy_hse06_eV": 6.48, "electron_affinity_hse06_eV": 2.31, "gap_at_face_eV": 2.78, "filled_surface_states_above_valence_top_eV": 0.2, "empty_surface_states_below_conduction_bottom_eV": 0.46, "tensile_surface_stress_averaged_over_directions_N_per_m": 0.8, "outer_atoms_move_out_from_slab_middle_A": {"O": -0.1}}, "ground_state": {"method": "r²SCAN", "program": "dft", "energy_above_hull_meV_per_atom": 30, "magnetic_order": "none"}, "notes_on_the_results": {"notes": ["The values leave out spin–orbit coupling, which takes the crystal's gap from 3.44 to 3.21 eV, and can move both band edges.", "Another cut of this face gives 0.79 J/m².", "The remaining notes are on the crystal's structure and ground state.", "The crystal's relaxation began in space group Cc with 20 atoms in the primitive cell, and ended within 0.03 Å of the higher symmetry of space group C2/c.", "Without spin–orbit coupling, a wide gap in r²SCAN of an oxide of Bi is typically within about 10% of the measured edge of absorption."]}, "run_times": {"this_property": ["The learned potential PET-OMat, first guess at the structure, which DFT may not use (20 atoms): 9 s on 4 vCPUs (AMD EPYC).", "The learned potential PET-OMat, screening and relaxations of candidate slabs, 4 runs: from 4.2 min (at most 200 atoms, 1 face) to 13 min (at most 128 atoms, 15 faces) on 16 vCPUs (AMD EPYC), summing to 27 min.", "r²SCAN relaxation in a fixed cell, 9 runs (cell with vacuum): from 27 s (60 atoms, 6 k-points, 7 steps) to 5.6 min (160 atoms, 4 k-points, 7 steps) on 16 vCPUs, summing to 16 min.", "r²SCAN single point, 17 runs: from 11 s (60 atoms, 6 k-points, cell with vacuum) to 17 min (80 atoms, 60 k-points, cell with vacuum) on 16 vCPUs, summing to 32 min.", "r²SCAN single point, 4 runs: from 26 s (20 atoms, 40 k-points) to 39 s (40 atoms, 20 k-points) on 4 vCPUs (Intel Xeon), summing to 2.2 min.", "r²SCAN single point with band energies, 4 runs (cell with vacuum): from 87 s (100 atoms, 8 k-points, bands at 22 k-points) to 3.5 min (160 atoms, 4 k-points, bands at 14 k-points) on 16 vCPUs, summing to 10 min.", "r²SCAN single point with band energies, 2 runs (20 atoms, 24 k-points, bands at 1 k-point): 18 s each on 4 vCPUs (Intel Xeon).", "HSE06 single point with band energies (20 atoms, 24 k-points, bands at 5 k-points): 32 s on 16 vCPUs (AMD EPYC).", "HSE06 single point, 4 runs (cell with vacuum): from 99 s (60 atoms, 6 k-points) to 5.5 min (120 atoms, 4 k-points) on 16 vCPUs, summing to 13 min.", "Together these used 26 vCPU-hours.", "These runs were for 6 cuts of its faces together."]}}